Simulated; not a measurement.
{"formula": "ScAl7N8", "space_group": "Cm", "property": "Seebeck coefficient against doping and temperature", "of": {"carriers": "electrons"}, "method": {"name": "Boltzmann equation at a constant relaxation time, on r²SCAN's bands with spin–orbit coupling", "program": "The DFT code and BoltzTraP2 26.3.1"}, "notes": ["BoltzTraP2 interpolated the bands from 208 k-points that symmetry leaves distinct, and misses further points near the edges by about 2 meV.", "Each mass is that of one parabolic band with as many electrons and the same conductivity or Seebeck coefficient.", "The values without an axis are for grains of all orientations side by side. In so low a symmetry the axes are the conductivity's principal ones, which are found anew at each doping and temperature.", "While one sign of carrier conducts, the coefficient depends on how the relaxation time changes with energy, and not on its length. The second set of values has scattering in proportion to the density of states, which in doped crystals missed measurements by more, nearly always falling short, and sometimes had the wrong sign.", "Doping only moves the Fermi level in the static crystal's bands, which is crude at 10²¹ per cm³. Phonon drag and polarons are left out, and whether the crystal can be so doped or so heated isn't calculated.", "The remaining notes are on the crystal's structure and ground state.", "The gap in r²SCAN is typically 20 to 30% too narrow, by our tests."], "caution": "Some of these results are doubtful; see the notes after them.", "structure": {"cell": {"a": 10.037, "b": 6.321, "c": 7.426, "beta": 132.42}, "sites": [["Sc", "2a", 0, 0, 0], ["Al", "2a", 0.0914, 0, 0.6677], ["Al", "2a", 0.5068, 0, 0.0055], ["Al", "2a", 0.5827, 0, 0.6645], ["Al", "4b", 0.2544, 0.253, 0.5017], ["Al", "4b", 0.3413, 0.2476, 0.1728], ["N", "2a", 0.2063, 0, 1.0004], ["N", "2a", 0.2828, 0, 0.6683], ["N", "2a", 0.7004, 0, 0.0034], ["N", "2a", 0.762, 0, 0.6476], ["N", "4b", 0.0329, 0.2643, 0.1804], ["N", "4b", 0.4455, 0.2523, 0.5033]], "relaxed_in": "r²SCAN", "starting_structure": "an ordered model of a disordered alloy, made by putting other elements into a structure from the Materials Project or the Crystallography Open Database and relaxing it with the learned potential PET-OMat"}, "values": {"net_doping_per_cm3": [1e+18, 1e+19, 1e+20, 1e+21], "seebeck_coefficient_microvolt_per_K": {"300 K": [-345, -161, -59, -32], "600 K": [-450, -260, -128, -69], "900 K": [-546, -353, -195, -104]}, "seebeck_coefficient_with_scattering_by_density_of_states_microvolt_per_K": {"300 K": [-295, -120, 12, 16], "600 K": [-381, -190, -23, 37], "900 K": [-445, -249, -71, 42]}, "seebeck_coefficient_by_axis_microvolt_per_K": {"best conducting": {"300 K": [-345, -161, -59, -38], "600 K": [-450, -259, -126, -79], "900 K": [-550, -357, -201, -116]}, "second": {"300 K": [-345, -162, -59, -28], "600 K": [-451, -260, -129, -65], "900 K": [-543, -350, -191, -97]}, "third": {"300 K": [-344, -161, -60, -31], "600 K": [-450, -260, -128, -61], "900 K": [-545, -352, -194, -97]}}, "conductivity_over_relaxation_time_1e18_per_ohm_m_s": {"300 K": [0.088, 0.86, 7.5, 34], "600 K": [0.08, 0.79, 6.4, 31], "900 K": [0.061, 0.6, 5.0, 26]}, "conductivity_over_relaxation_time_by_axis_1e18_per_ohm_m_s": {"best conducting": {"300 K": [0.089, 0.88, 7.5, 36], "600 K": [0.081, 0.8, 6.5, 32], "900 K": [0.062, 0.61, 5.1, 28]}, "second": {"300 K": [0.088, 0.87, 7.5, 34], "600 K": [0.08, 0.79, 6.5, 30], "900 K": [0.062, 0.6, 5.0, 25]}, "third": {"300 K": [0.087, 0.85, 7.4, 34], "600 K": [0.079, 0.78, 6.3, 30], "900 K": [0.06, 0.59, 4.9, 25]}}, "fermi_level_above_the_conduction_band_bottom_eV": {"300 K": [-0.04, 0.04, 0.22, 0.44], "600 K": [-0.13, 0.0, 0.18, 0.41], "900 K": [-0.28, -0.09, 0.11, 0.37]}, "conductivity_mass_in_electron_masses": {"300 K": [0.32, 0.33, 0.38, 0.82], "600 K": [0.35, 0.36, 0.44, 0.92], "900 K": [0.46, 0.47, 0.56, 1.1]}, "seebeck_mass_in_electron_masses": {"300 K": [0.31, 0.32, 0.43, 1.1], "600 K": [0.36, 0.37, 0.53, 1.2], "900 K": [0.5, 0.52, 0.66, 1.3]}, "highest_power_factor_over_relaxation_time_1e10_W_per_m_K2_s": {"300 K": 5.1, "600 K": 16, "900 K": 28}, "doping_at_that_power_factor_per_cm3": {"300 K": 4e+20, "600 K": 5e+20, "900 K": 8e+20}, "seebeck_coefficient_at_that_power_factor_microvolt_per_K": {"300 K": -53, "600 K": -87, "900 K": -113}, "with_a_coefficient_of_at_least_100_microvolt_per_K": {"highest_power_factor_over_relaxation_time_1e10_W_per_m_K2_s": {"300 K": 2.3, "600 K": 15}, "doping_at_that_power_factor_per_cm3": {"300 K": 2e+19, "600 K": 3e+20}, "seebeck_coefficient_at_that_power_factor_microvolt_per_K": {"300 K": -128, "600 K": -100}}, "gap_of_these_bands_eV": 4.64}, "ground_state": {"method": "r²SCAN", "program": "dft", "energy_above_hull_meV_per_atom": 84, "magnetic_order": "none"}, "notes_on_the_results": {"notes": ["The bands have a gap of 4.64 eV, against a gap of 4.65 eV without spin–orbit coupling.", "Within 0.3 eV of their bottom, the conduction bands have minima at Γ (one valley) and at a point near k = (0, 0.67, 0) (2 valleys, 0.25 eV higher). Here k is in the reciprocal axes of the conventional cell. Valleys with a barrier of under 15 meV between them count as one.", "The highest power factor is sought among the dopings of 10¹⁷ to 10²¹ per cm³ that give the coefficient the carriers' own sign, and leave the Fermi level within 0.5 eV of the gap. At 300 and 600 K its coefficient is under 100 μV/K in size, so the carriers' own conduction of heat would leave a poor thermoelectric."], "on_the_method": {"known_error": "In our only tests with gaps over 1 eV in r²SCAN, on three oxides and TiCoSb, whose gaps reach 2.2 eV, it fell short of all 14 measured coefficients, typically by a third."}}, "run_times": {"this_property": ["r²SCAN+SOC single point with band energies, 3 runs (16 atoms, 63 k-points): from 21 s (bands at 72 k-points) to 21 s (bands at 76 k-points) on 16 vCPUs (AMD EPYC), summing to 63 s.", "BoltzTraP2, band interpolation and Boltzmann transport (16 atoms, 32 bands, 208 irreducible k-points): 18 s on 4 vCPUs (AMD EPYC).", "BoltzTraP2, band interpolation and search for valleys (16 atoms, 32 bands, 208 irreducible k-points): 6 s on 4 vCPUs (AMD EPYC).", "Together these used 18 vCPU-minutes."]}}